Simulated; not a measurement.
{"formula": "YCuZnAs2", "space_group": "P3m1", "property": "shifts of the vibrations at Γ with pressure", "method": {"name": "harmonic modes at Γ, from force constants by perturbation theory in r²SCAN, in cells with 1% less and more volume, with the shape and atoms relaxed", "program": "The DFT code, with our own scripts for the modes and their slopes", "known_error": "In our tests on 14 insulators without moments, half of 62 measured slopes, all under 10 cm⁻¹ per GPa, were met within 0.4, and nine in ten within 1.1."}, "notes": ["A Grüneisen parameter is −d ln ν/d ln V, and a slope is that times the frequency over the bulk modulus, both at zero pressure and 0 K.", "In our tests, two codes' Grüneisen parameters differed by up to 0.15 for lines above 170 cm⁻¹, and mostly by up to 0.4 for those from 90 to 150, and none under 90 was compared. For a line near 90 cm⁻¹ that pressure softens fast, they were −5.9 and −4.4.", "Polar modes are taken at their transverse frequencies."], "caution": "The crystal's structure or ground state is in some doubt; see the notes after the results.", "values": {"highest_mode_slope_cm-1_per_GPa": 3.9, "highest_mode_gruneisen_parameter": 1.57, "least_gruneisen_parameter_of_modes_from_50_cm-1": 1.2, "modes": [{"frequency_cm-1": 65, "symmetry": "E", "allowed_in": "Raman and infrared", "gruneisen_parameter": 1.7, "slope_cm-1_per_GPa": 1.3, "kinetic_energy_and_motion": "As 36%, Zn 34%, Cu 29%"}, {"frequency_cm-1": 97, "symmetry": "A1", "allowed_in": "Raman and infrared", "gruneisen_parameter": 3.9, "slope_cm-1_per_GPa": 4.4, "kinetic_energy_and_motion": "Cu 76%; stretches Cu–As"}, {"frequency_cm-1": 120, "symmetry": "E", "allowed_in": "Raman and infrared", "gruneisen_parameter": 2.2, "slope_cm-1_per_GPa": 3.0, "kinetic_energy_and_motion": "Y 59%, Cu 31%"}, {"frequency_cm-1": 162, "symmetry": "A1", "allowed_in": "Raman and infrared", "gruneisen_parameter": 2.2, "slope_cm-1_per_GPa": 4.1, "kinetic_energy_and_motion": "As 65%, Zn 28%"}, {"frequency_cm-1": 189, "symmetry": "E", "allowed_in": "Raman and infrared", "gruneisen_parameter": 2.19, "slope_cm-1_per_GPa": 4.8, "kinetic_energy_and_motion": "As 58%, Zn 26%; stretches Zn–As"}, {"frequency_cm-1": 190, "symmetry": "A1", "allowed_in": "Raman and infrared", "gruneisen_parameter": 1.2, "slope_cm-1_per_GPa": 2.6, "kinetic_energy_and_motion": "Y 71%, Zn 19%"}, {"frequency_cm-1": 202, "symmetry": "E", "allowed_in": "Raman and infrared", "gruneisen_parameter": 1.87, "slope_cm-1_per_GPa": 4.4, "kinetic_energy_and_motion": "As 65%, Cu 18%; stretches Cu–As"}, {"frequency_cm-1": 218, "symmetry": "A1", "allowed_in": "Raman and infrared", "gruneisen_parameter": 1.57, "slope_cm-1_per_GPa": 3.9, "kinetic_energy_and_motion": "As 78%, Zn 21%; stretches Zn–As"}], "bulk_modulus_GPa": 87, "percent_change_of_axes_for_1_percent_of_volume": {"a": 0.32, "c": 0.35}}, "structure": {"cell": {"a": 4.092, "c": 6.717}, "sites": [["Y", "1a", 0, 0, 0], ["Cu", "1b", "1/3", "2/3", 0.3427], ["Zn", "1c", "2/3", "1/3", 0.6059], ["As", "1b", "1/3", "2/3", 0.731], ["As", "1c", "2/3", "1/3", 0.2377]], "relaxed_in": "r²SCAN", "starting_structure": "a calculated one from the Materials Project"}, "ground_state": {"method": "r²SCAN", "program": "dft", "energy_above_hull_meV_per_atom": 9, "magnetic_order": "none"}, "notes_on_the_results": {"notes": ["A separate calculation of its harmonic spectrum, by frozen waves, found no imaginary mode at its own wavevectors.", "The remaining notes are on the crystal's structure and ground state.", "In r²SCAN, a gap as narrow as this crystal's is often half the real one, or less."]}, "run_times": {"this_property": ["r²SCAN relaxation in a fixed cell, 5 runs (5 atoms, 450 k-points): from 13 s (1 step) to 30 s (5 steps) on 4 vCPUs (AMD EPYC), summing to 1.7 min.", "r²SCAN DFPT Γ-point phonons with their ground state, 3 runs (5 atoms, 450 k-points): 10 to 27 s each on 16 vCPUs, summing to 48 s.", "Together these used 20 vCPU-minutes."]}}